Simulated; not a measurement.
{"film": "amorphous Ga–Zn oxide (Ga:Zn = 2:1)", "atoms_in_a_cell": {"Ga": 48, "Zn": 24, "O": 96}, "method": "Plane-wave PAW calculations in our DFT code, on periodic amorphous cells of about 72 metal atoms, which a learned potential quenched and r²SCAN relaxed. The other methods are single points there, and the nuclei are at rest. DD-PBE0 has 1/ε∞ of exact exchange, and HISS is a double range-separated hybrid. DD-RSH-CAM has Thomas and Fermi's range here, counting the d shells, which isn't fitted to ε(q) as the published method's is. In the gaps that share is 0.313 and that range 1.29 Å⁻¹, while for ε∞ DD-PBE0's share is 1.11 over r²SCAN's ε∞ of the cell. The structures are from the one k-point (¼, ¼, ¼), and the levels and masses from a 2×2×2 mesh that includes Γ. Permittivities are by perturbation theory, with the field on a shifted 2×2×2 mesh. The middle of the smooth cutoff is at 540 eV, or 510 in the hybrids and 570 in TASK, and the ageing's trials were at 330.", "film's_making": "The film is modelled by 8 cubic, periodic and stoichiometric cells of 168 atoms, with no surface and no hydrogen of their own. A learned potential cooled each from a melt, at 10 K/ps from 1,900 to 700 K, at no pressure. r²SCAN relaxed the cells to zero pressure, though a cube keeps a shear stress of about 1 GPa, and aged them: it put a vacancy (neutral, and +2) or a proton at each O, or a hydride beside each metal atom, relaxed, undid that and relaxed again, and kept any form that was over 0.04 eV lower with no O–O or metal–metal bond. A wider search can still find lower ones. A sputtered or ALD film isn't made so, and its structure may differ.", "definitions": "The gap is from the highest filled level to the lowest empty one. The former is a localised tail state, so it isn't a Tauc gap. An edge's zero is the electrostatic potential within 0.5 Å of the O nuclei, less the free atom's, as a mean. It depends on the PAW datasets, so only changes between films in one method mean anything. Those aren't band offsets, since the zero moves with O's neighbours, as a core level does. The mass is the mean of three at the conduction band's minimum, with no carriers. The ions' part is harmonic and at fixed strain, and one soft mode can raise it greatly, so a film's is its cells' median. A metal atom is bonded to each O within 2.65 Å for In, 2.4 for Ga and 2.5 for Zn. The number of atoms that a state is spread over is the inverse of the sum of their shares' squares. Bragg strength is the mean of the three largest |⟨exp(ik·r)⟩|², and crystal-like atoms are counted by Steinhardt's q₆, each for the more ordered of the cations and the anions. A cell that passed 0.35 or 25% was dropped.", "known_errors": "In one cell of InGaZnO₄, Γ alone gave gaps within 0.05 eV (1.1%) of this mesh's in r²SCAN, TASK, HSE06, PBE0, DD-RSH-CAM and G₀W₀, and finer meshes raised r²SCAN's ε∞ by 0.4%. G₀W₀'s gap there, at Γ, was 21% wider from HSE06 than from r²SCAN. Before any ageing, eight cells of InGaZnO₄ that were three times as large had mean gaps at Γ 11 ± 4% narrower in r²SCAN and 7 ± 2% in HSE06 than eight of this size (with standard errors). So the gap isn't converged in size, probably since a larger cell holds a deeper tail state. In r²SCAN those cells were 1.3 ± 0.8% denser, and their mean bonds 0.1 to 0.2% longer. For ten cells drawn at random across the films, r²SCAN in VASP (at 600 eV, with its own PAW datasets) gave gaps at Γ 1.2 to 2.7% narrower than our DFT code's, and pressures of 0.8 to 1.1 GPa, which our DFT code's stiffnesses turn into 0.8 to 1.2% more volume. With harder datasets, at 750 eV and Γ alone, one of them had −0.6 GPa.", "lab_check": "Against measured films, r²SCAN's densities of InGaZnO₄, In₂O₃ and Ga₂O₃ were 2.3% off and the peaks of six bond lengths 0.9% (root mean squares), within our bars of 5 and 2%. Ten measured gaps, of eight compositions from In:Ga:Zn 1:0:1 to Ga₂O₃, were compared with the nearest of ours. On average HSE06's were 21% too narrow, which misses our bar of 15%, r²SCAN's 56%, TASK's 25% and those of G₀W₀ on r²SCAN 6%, while HISS's were 8% too wide, DD-PBE0's 9% and DD-RSH-CAM's 34%. A measured gap is an extrapolated onset, which leaves out the tail states that set these. HSE06's changes with composition were off by 18% of the measured changes (0.14 eV), within our bar of 50%. With no bar set, for InGaZnO₄ and Ga₂O₃ the root of DD-PBE0's ε∞ was 3 to 5% under the refractive index at 620 to 980 nm, and that ε∞ with the ions' part was 1 and 10% over the static permittivity. The masses and edges weren't checked.", "cell": 4, "structure_in_r²SCAN": {"cube's_side_Å": 12.7984, "positions_Å": ["Ga 9.629 5.870 12.067", "Ga 3.945 7.747 10.884", "Ga 11.618 0.551 6.871", "Ga 12.326 4.196 9.983", "Ga 0.615 11.023 8.258", "Ga 8.389 6.447 7.194", "Ga 6.518 9.948 1.433", "Ga 4.074 3.200 4.635", "Ga 1.662 9.364 3.112", "Ga 12.597 4.732 0.150", "Ga 11.469 10.521 2.576", "Ga 6.582 0.418 0.020", "Ga 4.586 7.502 1.052", "Ga 0.945 2.778 2.639", "Ga 1.480 7.667 5.868", "Ga 9.243 8.153 9.707", "Ga 10.698 2.683 1.798", "Ga 9.728 12.560 0.817", "Ga 1.248 9.560 10.995", "Ga 8.475 2.343 3.786", "Ga 11.255 7.945 7.542", "Ga 7.203 12.306 2.940", "Ga 0.477 6.274 3.153", "Ga 6.055 7.938 8.489", "Ga 3.619 9.955 8.818", "Ga 4.923 5.689 3.571", "Ga 10.958 5.676 5.244", "Ga 2.067 3.137 8.168", "Ga 8.950 1.200 8.190", "Ga 8.045 6.377 4.152", "Ga 6.068 10.697 6.821", "Ga 8.708 10.696 8.189", "Ga 3.477 1.421 0.968", "Ga 6.727 2.387 6.190", "Ga 12.070 1.681 12.325", "Ga 8.274 3.234 0.075", "Ga 2.562 4.665 11.191", "Ga 1.159 4.438 5.291", "Ga 9.015 4.082 9.541", "Ga 4.586 12.783 4.997", "Ga 5.848 11.987 9.840", "Ga 5.359 4.889 11.787", "Ga 4.782 8.941 3.926", "Ga 0.167 1.141 9.524", "Ga 6.019 3.013 1.824", "Ga 4.294 6.448 6.301", "Ga 11.208 10.575 5.919", "Ga 1.833 12.607 11.812", "Zn 12.545 7.930 0.853", "Zn 8.232 10.692 11.575", "Zn 1.475 6.206 8.147", "Zn 12.341 7.064 10.591", "Zn 6.065 4.634 8.440", "Zn 6.607 2.297 10.263", "Zn 10.583 8.142 3.668", "Zn 8.594 12.453 5.718", "Zn 4.068 11.506 2.267", "Zn 10.284 5.581 2.152", "Zn 9.054 8.514 1.394", "Zn 1.812 1.207 5.687", "Zn 7.207 5.889 1.234", "Zn 0.906 12.527 1.948", "Zn 4.080 10.558 12.129", "Zn 3.044 4.605 1.184", "Zn 11.488 3.462 7.384", "Zn 11.546 0.902 4.152", "Zn 7.735 9.473 4.564", "Zn 4.654 1.242 7.695", "Zn 3.488 1.633 10.376", "Zn 2.026 10.923 5.813", "Zn 10.476 12.201 10.402", "Zn 6.977 7.845 11.688", "O 6.708 5.812 3.055", "O 11.426 5.718 11.741", "O 5.652 8.496 2.228", "O 12.103 4.447 5.908", "O 0.770 5.600 9.849", "O 2.396 10.793 7.783", "O 5.105 12.272 6.683", "O 5.713 2.948 7.581", "O 5.429 12.289 3.450", "O 3.443 0.725 12.073", "O 12.098 6.013 1.548", "O 5.111 1.792 5.186", "O 12.610 3.313 11.545", "O 2.263 2.934 4.717", "O 5.037 9.316 7.744", "O 2.793 12.766 1.821", "O 1.827 4.564 7.079", "O 1.600 6.217 4.739", "O 7.734 3.353 5.070", "O 2.771 1.653 7.412", "O 5.247 0.960 9.616", "O 6.867 11.173 8.538", "O 5.352 1.426 1.112", "O 8.656 8.067 3.473", "O 10.967 9.913 4.265", "O 8.848 4.351 11.380", "O 0.101 10.315 9.811", "O 12.400 3.123 1.217", "O 2.683 8.732 9.940", "O 6.119 4.174 10.312", "O 11.557 0.965 10.665", "O 6.799 12.010 11.408", "O 0.476 0.408 0.089", "O 5.872 6.591 12.733", "O 12.528 12.677 8.285", "O 2.116 10.815 12.038", "O 6.614 4.183 0.444", "O 10.462 1.867 7.398", "O 10.779 4.346 9.039", "O 3.448 9.812 2.985", "O 3.894 8.563 12.547", "O 5.684 8.122 10.277", "O 1.571 5.170 12.688", "O 10.931 7.586 9.314", "O 8.977 9.936 9.902", "O 1.754 0.532 10.116", "O 0.241 1.162 3.010", "O 9.570 12.300 8.672", "O 0.116 10.821 6.478", "O 8.023 10.646 6.323", "O 5.436 6.364 7.758", "O 9.021 6.574 0.934", "O 10.947 8.924 1.706", "O 7.688 9.267 0.145", "O 8.116 0.525 4.100", "O 8.708 7.193 11.133", "O 10.587 12.339 5.675", "O 0.313 8.259 11.864", "O 3.853 5.958 10.826", "O 0.234 2.833 8.718", "O 7.601 10.501 2.833", "O 4.488 4.887 5.269", "O 0.539 4.391 3.427", "O 7.447 1.841 12.014", "O 12.711 1.397 5.723", "O 0.510 10.690 2.511", "O 3.876 6.146 2.045", "O 5.311 11.145 0.740", "O 10.703 12.115 2.287", "O 2.783 3.377 9.857", "O 7.942 7.910 8.327", "O 2.823 7.219 7.090", "O 1.740 9.199 4.951", "O 4.550 7.280 4.621", "O 11.875 6.931 4.258", "O 10.409 9.607 7.286", "O 3.936 3.877 12.379", "O 7.409 6.828 5.749", "O 4.808 3.749 2.974", "O 9.740 4.044 1.010", "O 0.185 7.526 7.199", "O 7.872 12.609 1.216", "O 10.398 1.462 0.427", "O 7.769 2.575 2.102", "O 4.378 10.947 10.190", "O 8.381 2.364 9.421", "O 10.181 6.658 6.643", "O 2.495 2.809 1.673", "O 8.072 5.012 8.262", "O 5.865 9.831 5.090", "O 9.619 5.383 3.964", "O 7.709 0.943 6.875", "O 9.863 11.573 12.093", "O 1.086 7.834 2.300", "O 2.775 12.467 4.975", "O 10.310 2.291 3.513"], "greatest_shear_stress_from_being_held_cubic_GPa": 1.5}, "network_in_r²SCAN": {"percent_of_atoms_by_their_number_of_bonds": {"Ga": {"4": 81, "5": 19}, "Zn": {"3": 4, "4": 96}, "O": {"2": 4, "3": 83, "4": 12}}, "bonds'_quartiles_Å": {"Ga–O": [1.832, 1.857, 1.898], "Zn–O": [1.94, 1.973, 2.016]}, "percent_of_linked_polyhedra_that_share": {"a corner": 94, "an edge": 6, "a face": 0}, "radius_of_a_cell's_widest_void_to_the_nuclei_Å": 2.7, "Bragg_strength": 0.22, "percent_of_crystal-like_atoms": 5, "mean_Bader_charges_e": {"Ga": 1.96, "Zn": 1.33, "O": -1.31}}, "edge_states_in_HSE06": {"highest_filled": {"atoms_that_it_is_spread_over": 9, "percent_on": {"Ga": 3, "Zn": 13, "O": 85}}, "lowest_empty": {"atoms_that_it_is_spread_over": 151, "percent_on": {"Ga": 30, "Zn": 19, "O": 51}}}, "warnings_on_these_values": ["permittivities: soft_polar_mode"], "values": {"gap, in eV": {"r²SCAN": 1.93, "TASK": 3.06, "HSE06": 3.16, "HISS": 4.12, "DD-PBE0": 4.5, "DD-RSH-CAM": 5.32, "G₀W₀ on r²SCAN": 3.91}, "valence edge against a reference at the O atoms, in eV": {"r²SCAN": -10.05, "TASK": -10.54, "HSE06": -10.91, "HISS": -11.94, "DD-PBE0": -11.8, "DD-RSH-CAM": -12.61}, "conduction edge against a reference at the O atoms, in eV": {"r²SCAN": -8.11, "TASK": -7.47, "HSE06": -7.76, "HISS": -7.82, "DD-PBE0": -7.29, "DD-RSH-CAM": -7.29}, "electron's effective mass, in m₀": {"r²SCAN": 0.28, "TASK": 0.339, "HSE06": 0.303}, "optical permittivity ε∞": {"r²SCAN": 3.57, "DD-PBE0": 3.2}, "ions' part of the static permittivity": {"r²SCAN": 7.0}, "density, in g/cm³": {"r²SCAN": 5.11}, "mean Ga–O bond, in Å": {"r²SCAN": 1.874}, "mean Zn–O bond, in Å": {"r²SCAN": 1.982}, "mean number of bonds of Ga": {"r²SCAN": 4.19}, "mean number of bonds of Zn": {"r²SCAN": 3.96}, "mean number of bonds of O": {"r²SCAN": 3.08}}, "ageing_in_r²SCAN": {"trials": 441, "of_which_lowered_the_cell": 1, "lower_forms_taken": 1, "each_cell's_fall_in_energy_eV": [0.06], "like_trials_afterwards_at_random_sites": 24, "falls_of_over_0.04_eV_in_those": []}, "note_on_the_runs": "A run of the ageing, or of its test, holds dozens to hundreds of relaxations, of which only the longest gives the steps and atoms below. A figure in a warning there is one run's.", "run_times": ["anneals by molecular dynamics, and relaxations with a learned potential, and not DFT, 7 runs (168 atoms): 103 to 1,200 s each on one shared H100.", "r²SCAN relaxation of the atoms and the volume, in our DFT code (168 atoms): 40 s on 16 vCPUs (AMD EPYC).", "r²SCAN relaxations that age the cell, in our DFT code, 2 runs (167 atoms): 232 to 1,211 s each on one H200.", "r²SCAN relaxation of the atoms and the volume, in our DFT code (168 atoms): 8 s on one H200.", "permittivities by perturbation theory, in r²SCAN and then DD-PBE0, in our DFT code (168 atoms): 161 s on one H200.", "single points in r²SCAN, TASK, HSE06, HISS, DD-PBE0, DD-RSH-CAM, with the search for lower states, in our DFT code (168 atoms): 168 s on one H200.", "G₀W₀ on r²SCAN, in our DFT code (168 atoms): 32 s on one H200.", "effective masses by perturbation theory, in r²SCAN, TASK and HSE06, in our DFT code (168 atoms): 24 s on one H200.", "r²SCAN relaxations that test the cell's ageing, in our DFT code (167 atoms): 86 s on one H200."]}